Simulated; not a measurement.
{"formula": "YRu2As2", "space_group": "I4/mmm", "property": "Bader charges", "method": {"name": "r²SCAN, with Bader's analysis of the density", "program": "our DFT code", "known_error": "In our tests on over 100 crystals, our DFT code's and VASP's mean charges of an element differed by 0.01 e in the median, and by about 0.3 e at most, in perchlorates, where our DFT code's match a calculation with all the electrons."}, "notes": ["A Bader charge is not an oxidation state: in a salt it's usually smaller, and in an alloy it also counts how the atoms share the space.", "Our own script averages the atoms' charges, and gives any maximum of the density on a bond between two like atoms of a non-metal or metalloid to those atoms.", "Electrons between the atoms, as in an electride, count as an atom's unless the density has a maximum there."], "structure": {"cell": {"a": 4.161, "c": 10.081}, "sites": [["Y", "2a", 0, 0, 0], ["Ru", "4d", 0, 0.5, 0.25], ["As", "4e", 0, 0, 0.372]], "relaxed_in": "r²SCAN", "starting_structure": "a calculated one from the Open Quantum Materials Database"}, "values": {"mean_charges_e": {"Y": 1.76, "Ru": -0.44, "As": -0.44}, "mean_basin_volumes_Å3": {"Y": 15.6, "Ru": 17.9, "As": 18.0}}, "ground_state": {"method": "r²SCAN", "program": "our DFT code", "energy_above_hull_meV_per_atom": 75, "magnetic_order": "none"}, "run_times": {"this_property": ["Our DFT code, r²SCAN single point with Bader charges (5 atoms, 972 k-points): 21 s on 4 vCPUs (Intel Xeon)."]}}